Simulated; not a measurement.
{"formula": "KCuVCl5", "space_group": "C2/c", "property": "magnetic ordering temperature, exchange couplings and magnons", "method": {"name": "r²SCAN+U (U = 1 eV on V) fit to collinear orders' energies, with a classical Monte Carlo", "program": "The DFT code and UppASD 6.0.2", "known_error": "On oxides and fluorides with a U it was mostly too low, and came within a quarter of the measured ordering temperature for 7 of 9 in our first test but only 1 of 11 in a second, where it gave 0.1 to 2 times the measured one, and it was far too high for a ferromagnetic iodide."}, "notes": ["The couplings are from the energies of collinear orders, with the relaxed crystal held. 16 runs were made, in cells of up to 32 atoms. The k-meshes have 24 to 48 points.", "The Curie–Weiss temperature is much rougher than an ordering temperature, and can have the wrong sign where couplings compete.", "A coupling's neighbours are the number of such pairs that an atom of its first site has, on average.", "With the same couplings, quantum spins S would have mean-field and Curie–Weiss temperatures (S + 1)/S times as large as these classical ones.", "With a U the couplings and magnons may still be too strong. Classical spins order too low, which can hide that in the temperature.", "The remaining notes are on the crystal's structure and ground state.", "r²SCAN binds monovalent Cu in halides too weakly against divalent Cu and the metal, by 0.3 to 0.5 eV for each Cu atom in our tests against measurement. So it makes the real CuCl, CuBr and CuI unstable, and halides with less Cu too stable.", "In our tests on five chlorides and bromides, the gap in r²SCAN with a U was up to 1.5 eV too narrow.", "r²SCAN+U can choose the wrong magnetic order, or give one to a crystal that really has none."], "structure": {"cell": {"a": 8.152, "b": 11.164, "c": 9.15, "beta": 111.08}, "sites": [["K", "4e", 0, 0.3473, 0.25], ["Cu", "4e", 0, 0.6853, 0.25], ["V", "4a", 0, 0, 0], ["Cl", "4e", 0, 0.0734, 0.25], ["Cl", "8f", 0.1028, 0.1952, 0.5985], ["Cl", "8f", 0.2004, 0.4317, 0.94]], "relaxed_in": "r²SCAN+U (U = 1 eV on V)", "starting_structure": "a calculated one from the Alexandria database"}, "values": {"curie_temperature_K": 23, "mean_field_temperature_K": 28, "curie_weiss_temperature_K": 28, "model_keeps_the_order": true, "magnon_bandwidth_meV": 11, "spin_wave_stiffness_meV_Å2": 61, "exchange_stiffness_pJ_per_m": 0.25, "mean_spins_with_what_they_induce_μB": {"V": 2.0}, "chief_couplings": [{"pair": "V–V", "distance_Å": 4.58, "neighbours": 2, "J_meV": -0.03}, {"pair": "V–V", "distance_Å": 6.91, "neighbours": 2, "J_meV": 0.91}, {"pair": "V–V", "distance_Å": 6.91, "neighbours": 2, "J_meV": 0.33}, {"pair": "V–V", "distance_Å": 7.44, "neighbours": 4, "J_meV": 0.8}, {"pair": "V–V", "distance_Å": 7.78, "neighbours": 2, "J_meV": 0.66}, {"pair": "V–V", "distance_Å": 9.15, "neighbours": 2, "J_meV": 0.21}]}, "ground_state": {"method": "r²SCAN+U", "program": "dft", "energy_above_hull_meV_per_atom": 16, "magnetic_order": "ferromagnetic"}, "notes_on_the_results": {"notes": ["They are fitted to E = −Σ J e·e over pairs of unit vectors, so a positive J favours parallel spins. There are 7 couplings, out to 9.2 Å, which take in those of longer bonds. Of the couplings, 1 is too small to tell from none, and taken as none. The fit has no separate term for one bond within that reach, at 9.06 Å, so its coupling is either missing or taken in by others. The fit misses the energies by 0.03 meV per spin, where those energies span 5.7 meV per spin.", "All of one atom's couplings add up to: V +7.37 meV.", "In the model this order is stable against every small turn, so no spiral, canting or other order lies lower.", "The magnons are from linear spin-wave theory without anisotropy. Their stiffness is the geometric mean of three principal values that run from 29 to 88 meV Å²."]}, "run_times": {"this_property": ["r²SCAN+U single point, 16 runs (spin-polarised): from 16 s (16 atoms, 48 k-points) to 98 s (32 atoms, 30 k-points) on 16 vCPUs, summing to 15 min.", "UppASD, classical Heisenberg Monte Carlo temperature scan with the model's ground state and spin waves (2 spins and 14 couplings per cell, supercells of some thousands of spins): 17 s on 16 vCPUs (AMD EPYC).", "Together these used 4.1 vCPU-hours."]}}